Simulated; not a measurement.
{"property": "adsorption energy", "adsorbate": "SiMe4", "adsorbate_name": "tetramethylsilane", "adsorbate_formula": "C4H12Si", "surface": "bare W(110)", "series": ["Adsorption of trimethylsilyl compounds, Me3SiX, on bare W(110), changing the group X", "Adsorption of the methylchlorosilanes on bare W(110), changing the number of Cl", "Adsorption of the methylsilanes on bare W(110), changing the number of methyl groups", "Adsorption of the compounds SiX4 on bare W(110), changing the ligands", "Adsorption of SiMe4 on the close-packed faces of bare metals, changing the metal", "Adsorption of SiMe4 on the metals, nitrides and oxides that meet in selective deposition, changing the surface"], "definition": "The energy of the slab with one adsorbate, less those of the relaxed clean slab and the free adsorbate, so that a negative one means binding. It has no zero-point, thermal or spin–orbit term.", "method": "Plane-wave PAW DFT, with a dipole correction and Gaussian smearing of 0.2 eV, extrapolated to none. r²SCAN+rVV10 relaxed the slabs at a cutoff of 570 eV with a Γ-centred 3×3 mesh. rev-vdW-DF2 and vdW-DF2 each relaxed the lowest structure and its references again, with no search of its own (so a looser form may be lower in it) and with the slab scaled to its own lattice, at 510 eV (570 for vdW-DF2). The free adsorbate is in a box, at Γ with 0.01 eV of smearing, relaxed from a conformer that the learned potential OrbMol chose. The DFT code's cutoffs are the middle of a smooth edge, and its single points have its search for lower electronic states. The slab's runs have no spin.", "slab": "The slab was cut from the bulk crystal, with 4 atomic layers. The lowest 2 are held at the bulk's places. Its cell has 64 W, and one adsorbate on one side, which is 0.88 per nm².", "search": "The learned potential PET-MAD with D3 and another learned potential proposed poses from 240 starts and 48 further moves. DFT took a few steps in 10 trials, and went on to relax 4. The search was for the whole molecule, and didn't look for its reactions, whose products may lie much lower. Starts were put in contact, so a barrier may lie between the gas and a structure here.", "known_errors": "Against 16 measured energies of NH₃ and small organic molecules on Cu, Ag, Au and Pt, r²SCAN+rVV10 failed our check. It missed them by 0.22 eV on average (31% of their mean), always binding too strongly, and changes between like cases by 0.22 eV (42%). The other methods' errors in the energies were 11% in rev-vdW-DF2, 34% in vdW-DF2 and 55% in RPBE (4 cases). None of those adsorbates had Si. Against the RPA on its own structures, on Cu, Ru, Mo and TiN, r²SCAN+rVV10 bound molecules more strongly by 0.42 eV on average (44%, in 38 cases), and atoms and radicals by 0.45 eV (12%, in 17). rev-vdW-DF2 did so by 21% and 13%. In 70 random cases, two searches that were at least as thorough as this one differed by over 0.05 eV in five (by up to 1.2 eV, or about 50%), and in a sixth only one of them found a minimum with the molecule whole. So a lower structure is missed in a few per cent or more. In 25 cases, 1.3 to 2 times the area moved the energy by 0.02 eV on average (1%), and 0.19 at most. On ten metallic faces two more held layers moved CO's and O's energies by 0.06 eV on average (2%), and by 0.13 at most.", "adsorption_energy_eV": {"r²SCAN+rVV10": -0.55, "rev-vdW-DF2": -0.42, "vdW-DF2": -0.35}, "agreement": "The 3 functionals agree on the sign. They span 0.20 eV, or 36% of r²SCAN+rVV10's value.", "log10_of_the_desorption_rate_per_s": {"about": "Only an estimate, which takes the binding energy for the barrier. Its prefactor of 1e16 per second is assumed, and could be off by two or three powers of ten. Each 0.1 eV of error in the energy is about another, and r²SCAN+rVV10 mostly binds too strongly, so the true rate is probably higher, and may lie outside the range. A reaction may come first.", "150 °C": {"r²SCAN+rVV10": 9, "range_over_the_functionals": [9, 12]}, "300 °C": {"r²SCAN+rVV10": 11, "range_over_the_functionals": [11, 13]}}, "in_r²SCAN+rVV10": {"geometry": {"about": "A bond here is a distance within 0.4 Å of the sum of two covalent radii, or 0.3 Å with H, and a partial one within about 0.7 Å.", "binding": "Its H is near enough to the surface's W for a long or partial bond.", "bonds_to_the_surface": {"adsorbate H (which had bonds to 1 C) to surface W": {"ang": [2.3], "bond_index_ICOBI": [0.05]}}, "height_of_its_lowest_C_over_the_outermost_W_ang": 3.04, "its_most_changed_bonds_free_and_adsorbed_ang": {"C–H": [[1.092, 1.116], [1.092, 1.116], [1.092, 1.096], [1.092, 1.096]]}, "largest_move_in_the_slab_but_for_H_ang": {"W": 0.04}, "shortest_distance_to_its_periodic_images_ang": 7.12}, "parts_of_the_energy_eV": {"straining_the_slab": 0.05, "straining_the_adsorbate": 0.07, "joining_the_two_in_those_shapes": -0.67}, "rVV10's_term_within_the_whole_eV": -0.45, "bader_charges_e": {"net_on_the_adsorbate's_atoms": -0.05, "at_its_closest_bonds_before_and_after": {"adsorbate H (which had bonds to 1 C)": [0.0, -0.05], "surface W": [-0.06, 0.03]}}, "dipole_of_the_free_adsorbate_debye": 0.0, "work_function_clean_and_covered_eV": [4.99, 4.15], "d_band_centre_of_the_clean_site_from_the_fermi_level_eV": {"W": 0.0}, "other_relaxed_structures": [{"binding": "1 of its H is bonded to 1 W of the surface.", "closest_bonds": ["adsorbate H (which had bonds to 1 C) to surface W, 2.15 Å"], "energy_from_the_same_zero_eV": -0.52}], "structure": {"about": "In Å, from the slab's nearest atom, with z along the outward normal.", "cell_ang": [[10.951, 0.0, 0.0], [-3.65, 10.325, 0.0], [0.0, 0.0, 28.0]], "adsorbate": ["Si 1.23 1.07 4.04", "C 0.36 1.69 5.58", "H 0.01 0.85 6.19", "H -0.51 2.30 5.32", "H 1.03 2.30 6.19", "C 0.04 0.06 3.00", "H -0.76 0.69 2.59", "H 0.65 -0.38 2.17", "H -0.42 -0.78 3.51", "C 1.78 2.53 3.00", "H 0.92 3.08 2.60", "H 2.40 2.11 2.17", "H 2.43 3.25 3.51", "C 2.72 0.02 4.46", "H 2.44 -0.86 5.04", "H 3.46 0.58 5.04", "H 3.21 -0.32 3.54"], "nearest_atoms_of_the_slab": ["W 0.00 0.00 0.00", "W 1.83 2.59 0.00", "W 2.76 -0.01 -0.07", "W 0.92 -2.59 -0.05", "W 4.58 2.59 -0.05", "W -0.92 2.60 -0.07", "W -2.75 0.00 -0.05", "W 0.92 5.18 -0.05", "W 3.66 5.17 -0.04", "W -1.82 -2.58 -0.04"]}}, "as_the_other_functionals_relaxed_it": {"rev-vdW-DF2": {"lattice_longer_by_percent": 0.3, "distance_from_its_H_to_W_ang": 2.31}, "vdW-DF2": {"lattice_longer_by_percent": 2.7, "binding": "No atom of it is within bonding distance of the surface, and it has no ordinary hydrogen bond.", "distance_from_its_H_to_W_ang": 3.0}}, "orbital_levels_from_the_vacuum_eV": {"about": "An empty level within 1.2 eV of the vacuum is left out.", "r²SCAN+rVV10": {"free_adsorbate": {"highest_filled": -7.26}}}, "runs_below": "They are those on the slab with its adsorbate, and any that ran out of memory. The references' had like inputs, and are left out with their warnings. The first steps were stopped after six on purpose, which the DFT code can call a failure.", "run_times": ["relaxations with a learned potential, and not DFT (81 atoms): 32 s on one shared H100.", "search for poses with the learned potential PET-MAD-S 1.6.0 and D3 (81 atoms): 612 s on 16 vCPUs (Intel Xeon).", "r²SCAN+rVV10 first steps from several poses in the DFT code, 3 runs (81 atoms): 1,137 to 3,058 s each on 8 vCPUs (AMD EPYC).", "r²SCAN+rVV10 relaxation, 4 runs (81 atoms): 145 to 2,788 s each on 8 vCPUs (AMD EPYC).", "run in the DFT code that needed more memory, 2 runs: 329 to 394 s each on 8 vCPUs (AMD EPYC).", "r²SCAN+rVV10 single point (81 atoms): 314 s on 16 vCPUs (AMD EPYC).", "r²SCAN+rVV10 single point, 2 runs (81 atoms): 336 to 603 s each on 8 vCPUs (AMD EPYC).", "rev-vdW-DF2 relaxation (81 atoms): 1,067 s on 8 vCPUs (AMD EPYC).", "rev-vdW-DF2 single point (81 atoms): 139 s on 8 vCPUs (AMD EPYC).", "vdW-DF2 relaxation (81 atoms): 1,499 s on 8 vCPUs (AMD EPYC).", "vdW-DF2 single point (81 atoms): 84 s on 16 vCPUs (AMD EPYC)."]}